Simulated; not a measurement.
{"title": "The residual resistivity of WC (WC type) with B on sites of C, 2.9 for each 100 of all its sites, which is 6% of its C sites", "composition, at.%": {"W": 50.0, "C": 47.1, "B": 2.9}, "the perfect crystal": "WC (WC type), P-6m2 (187)", "series": ["The residual resistivity of WC (WC type) with B on sites of C", "The residual resistivity of WC (WC type) with defects, about 3 for each 100 of all the crystal's sites", "The residual resistivity of carbides with B on sites of C, about 3 for each 100 of all the crystal's sites"], "method": "The Kubo–Greenwood formula, summed by our own script on the levels and velocities of plane-wave PAW DFT in VASP 6.6.1, in r²SCAN, PBEsol and LDA, all on structures that PBEsol relaxed at 520 eV on 2×2×2 k-points. Each method has one self-consistent run on each cell, on 8 other inequivalent k-points, at 400 eV, with a Gaussian smearing of 0.1 eV and the PBE PAW datasets B, C and W. The runs have no spin, and no moments were tried. A periodic cell conducts perfectly by itself, so each one's conductivity, as a mean over directions, was summed with an added scattering rate η of 0.1 to 0.5 eV (a Lorentzian's half width), and fitted to 1/(ρ + aη) + cη. The result is the cells' mean ρ, and the extrapolation is our own. The atoms are at rest, so it leaves out phonons, as well as grain boundaries, surfaces, spin–orbit coupling and localisation beyond the cell.", "structures found by": "Three supercells of different shapes each had 102 W and 102 C sites. In each, 6 random C atoms were replaced by B. Each cell was shaken and relaxed on the learned potential PET-MAD, and PBEsol then relaxed its atoms and its cell. The disorder is frozen in, and wasn't annealed. We didn't calculate whether the crystal would hold so much, or would hold it in this form, so a real film may instead have other defects, clusters or a second phase.", "our tests": "We compared about 680 of our results with about 3 defects for each 100 sites, in PBEsol, with the dilute limit by another method and program, which they needn't match exactly. In hosts with ample carriers, about 530 defects with no spin gave a median of 0.99 times that limit, with four fifths between 0.78 and 1.22 times, and all between 0.3 and 2.5. Another 70 weak scatterers, whose limit is under 5 µΩ·cm, gave 0.8 to 2.3 times, and 34 that were run with spin 0.2 to 1.9. In semimetals and other hosts with few carriers, 46 gave 0.1 to 3.3 times. That leaves out the cases that we call unresolved and ten whose guests lay in another place, and no larger amount was compared. The functionals share these errors, so their spread is no bound on them.", "lab check": "This method narrowly passed its lab check on crystals. r²SCAN (or PBEsol, for three with moments) was off by a factor of 1.32 on average, where our limit for passing is 1.35, against the measured residual resistivities of 21 crystals with 2 to 26% of vacancies or solutes. It gave 0.6 to 1.3 times the measured value, but 3.5 times for one nitride whose perfect crystal is unstable. It put in the right order all ten pairs that differ only in amount, and whose measured values differ by over 20%. None had interstitials or exchanged atoms, and none was of NiAl, TiN, Ru, Mo, Rh or Ir.", "doubts": ["Some of these results are doubtful; see the notes after them."], "the methods' range, as % of their mean": 13, "each element's rough share of the states at the Fermi level within the atoms' spheres, in r²SCAN, %": {"W": 84, "C": 14, "B": 2}, "the first cell": {"vectors, Å": [[8.705, -0.002, -8.5], [5.801, 10.046, 5.667], [7.256, -7.537, 8.5]], "atoms, Å": [["B", 17.41, -3.35, 1.42], ["B", 11.61, -3.36, 1.43], ["B", 7.25, 4.19, -1.41], ["B", 13.06, -0.83, -1.42], ["B", 20.31, 1.67, 4.25], ["B", 8.7, -3.35, -1.42], ["C", 15.96, -5.86, 1.42], ["C", 14.5, -3.36, -1.43], ["C", 4.36, -0.84, 4.25], ["C", 10.16, -5.87, 7.08], ["C", 2.9, 1.67, 1.42], ["C", 11.61, 1.68, -4.25], ["C", 8.7, -3.35, 4.26], ["C", 8.7, -3.35, 7.08], ["C", 7.25, -0.83, 1.42], ["C", 7.26, -0.84, 4.24], ["C", 7.25, -0.83, 7.08], ["C", 13.06, -5.87, 4.25], ["C", 5.81, 1.67, -1.41], ["C", 5.8, 1.67, 1.42], ["C", 5.8, 1.68, 4.24], ["C", 14.51, 1.67, -1.42], ["C", 4.35, 4.18, 1.42], ["C", 4.36, 4.18, 4.26], ["C", 18.86, -0.84, 4.26], ["C", 11.6, -3.36, 4.25], ["C", 11.61, -3.35, 7.08], ["C", 10.16, -0.83, -1.42], ["C", 10.15, -0.84, 1.43], ["C", 10.16, -0.83, 4.26], ["C", 10.15, -0.83, 7.08], ["C", 10.15, -0.84, 9.91], ["C", 8.71, 1.67, -4.25], ["C", 8.7, 1.67, -1.41], ["C", 8.71, 1.67, 1.43], ["C", 8.71, 1.68, 4.25], ["C", 8.7, 1.67, 7.08], ["C", 17.41, 1.67, 1.41], ["C", 7.25, 4.18, 1.42], ["C", 7.26, 4.19, 4.25], ["C", 7.25, 4.18, 7.08], ["C", 13.06, -0.84, 9.92], ["C", 5.8, 6.7, 4.25], ["C", 14.51, 6.69, -1.41], ["C", 14.51, -3.35, 1.42], ["C", 14.51, -3.36, 4.27], ["C", 13.06, -0.84, 1.42], ["C", 13.06, -0.83, 4.25], ["C", 13.06, -0.84, 7.08], ["C", 11.6, 1.67, -1.41], ["C", 11.61, 1.68, 1.43], ["C", 11.61, 1.68, 4.25], ["C", 11.61, 1.68, 7.08], ["C", 11.61, 1.67, 9.91], ["C", 10.16, 4.18, -4.25], ["C", 10.15, 4.19, -1.41], ["C", 10.16, 4.18, 1.43], ["C", 10.16, 4.19, 4.25], ["C", 10.16, 4.18, 7.08], ["C", 10.15, 4.19, 9.91], ["C", 15.96, -0.84, 7.09], ["C", 8.7, 6.7, 1.43], ["C", 8.7, 6.7, 4.25], ["C", 8.7, 6.7, 7.08], ["C", 11.61, -3.36, -4.27], ["C", 7.25, 9.21, 4.25], ["C", 1.46, -0.84, 1.42], ["C", 15.96, -0.85, 1.42], ["C", 15.96, -0.83, 4.25], ["C", 14.51, 1.68, 1.42], ["C", 14.51, 1.67, 4.25], ["C", 14.51, 1.67, 7.08], ["C", 14.51, 1.67, 9.91], ["C", 13.06, 4.18, -1.42], ["C", 13.05, 4.18, 1.41], ["C", 13.06, 4.19, 4.25], ["C", 13.05, 4.18, 7.09], ["C", 13.06, 4.19, 9.91], ["C", 7.25, -5.87, 7.08], ["C", 11.6, 6.69, -1.41], ["C", 11.6, 6.69, 1.41], ["C", 11.61, 6.7, 4.25], ["C", 5.8, -3.35, 1.42], ["C", 5.81, -3.35, 4.24], ["C", 10.15, 9.21, 1.42], ["C", 4.35, -0.84, -1.42], ["C", 4.35, -0.84, 1.41], ["C", 17.41, 1.68, 4.25], ["C", 17.41, 1.67, 7.09], ["C", 15.96, 4.18, 1.41], ["C", 15.95, 4.18, 4.24], ["C", 15.96, 4.18, 7.09], ["C", 10.15, -5.87, 4.26], ["C", 14.51, 6.7, 1.42], ["C", 8.71, -3.35, 1.42], ["C", 13.05, 9.21, -1.42], ["C", 7.25, -0.84, -4.26], ["C", 7.25, -0.84, -1.42], ["C", 18.86, 4.18, 4.24], ["C", 13.06, -5.86, 1.42], ["C", 11.61, -3.35, -1.42], ["C", 10.15, -0.84, -4.26], ["W", 0.01, 0.0, 0.01], ["W", 5.81, -5.03, 5.66], ["W", 4.35, -2.51, 2.83], ["W", 8.71, 10.04, 2.83], ["W", 2.91, 0.0, 0.0], ["W", 2.91, 0.0, 2.83], ["W", 8.71, -5.02, 2.84], ["W", 8.71, -5.02, 5.67], ["W", 8.71, -5.04, 8.49], ["W", 7.24, -2.51, 0.01], ["W", 7.26, -2.52, 2.83], ["W", 7.25, -2.51, 5.66], ["W", 11.61, 10.04, 0.0], ["W", 5.8, 0.0, -2.83], ["W", 5.8, 0.0, 0.0], ["W", 5.8, 0.0, 2.83], ["W", 5.82, 0.01, 5.66], ["W", 4.35, 2.51, 0.0], ["W", 4.35, 2.51, 2.83], ["W", 2.91, 5.03, 2.84], ["W", 11.6, -5.04, -0.01], ["W", 11.61, -5.04, 2.84], ["W", 11.61, -5.03, 5.67], ["W", 10.17, -2.51, -2.85], ["W", 10.16, -2.5, 0.0], ["W", 10.14, -2.51, 2.85], ["W", 10.16, -2.52, 5.67], ["W", 10.17, -2.51, 8.49], ["W", 8.7, 0.0, -5.67], ["W", 8.7, -0.01, -2.83], ["W", 8.7, 0.0, 0.0], ["W", 8.71, 0.0, 2.84], ["W", 8.71, 0.0, 5.67], ["W", 8.71, 0.0, 8.5], ["W", 7.25, 2.49, -2.84], ["W", 7.25, 2.5, 0.01], ["W", 7.25, 2.51, 2.84], ["W", 7.26, 2.51, 5.67], ["W", 13.05, -2.51, 8.51], ["W", 5.81, 5.02, 2.84], ["W", 5.81, 5.02, 5.67], ["W", 14.51, -5.03, 0.0], ["W", 14.51, -5.02, 2.83], ["W", 13.06, -2.53, -2.85], ["W", 13.07, -2.52, 0.0], ["W", 13.07, -2.51, 2.84], ["W", 13.04, -2.51, 5.66], ["W", 11.6, 0.01, -2.84], ["W", 11.6, 0.0, 0.01], ["W", 11.61, 0.0, 2.84], ["W", 11.61, 0.0, 5.67], ["W", 11.61, 0.0, 8.5], ["W", 11.61, -0.01, 11.32], ["W", 10.16, 2.5, -5.66], ["W", 10.15, 2.51, -2.83], ["W", 10.15, 2.51, 0.0], ["W", 10.16, 2.51, 2.84], ["W", 10.16, 2.51, 5.67], ["W", 10.16, 2.51, 8.5], ["W", 8.72, 5.03, -2.84], ["W", 8.72, 5.03, 0.01], ["W", 8.7, 5.02, 2.84], ["W", 8.7, 5.02, 5.67], ["W", 8.71, 5.02, 8.5], ["W", 7.25, 7.54, 2.84], ["W", 7.25, 7.53, 5.66], ["W", 15.95, -2.51, -0.01], ["W", 15.95, -2.51, 2.84], ["W", 14.52, 0.01, 0.01], ["W", 14.51, 0.0, 2.83], ["W", 14.51, 0.0, 5.67], ["W", 14.51, -0.01, 8.5], ["W", 13.06, 2.51, -2.83], ["W", 13.06, 2.51, 0.0], ["W", 13.06, 2.51, 2.84], ["W", 13.06, 2.51, 5.67], ["W", 13.06, 2.51, 8.5], ["W", 13.07, 2.51, 11.32], ["W", 11.61, 5.02, -2.83], ["W", 11.61, 5.02, 0.0], ["W", 11.61, 5.02, 2.83], ["W", 11.61, 5.02, 5.67], ["W", 11.61, 5.02, 8.5], ["W", 10.15, 7.53, 0.0], ["W", 10.15, 7.53, 2.83], ["W", 10.15, 7.53, 5.66], ["W", 17.41, 0.0, 2.83], ["W", 17.41, 0.0, 5.67], ["W", 15.96, 2.51, 0.0], ["W", 15.96, 2.51, 2.83], ["W", 15.96, 2.5, 5.67], ["W", 15.96, 2.5, 8.5], ["W", 14.51, 5.02, 0.0], ["W", 14.51, 5.01, 2.82], ["W", 14.51, 5.01, 5.68], ["W", 13.06, 7.52, -2.82], ["W", 13.06, 7.53, 0.0], ["W", 13.04, 7.54, 2.82], ["W", 18.85, 2.51, 2.82], ["W", 18.85, 2.51, 5.68], ["W", 17.4, 5.02, 2.83], ["W", 15.96, 7.53, 0.0]]}, "notes_on_the_results": {"doubts": ["In r²SCAN, PBEsol and LDA the cells differ so much that the value is over 15% unsure.", "In r²SCAN, PBEsol and LDA a higher range of η moves the value by over 20%.", "The perfect crystal should give zero, but gives 1.4 µΩ·cm in r²SCAN and 1.1 µΩ·cm in PBEsol, as the fit can take low transitions between a crystal's own bands for scattering. This value may be too high by about as much."]}, "run_times": ["relaxations with the learned potential PET-MAD, and not DFT, 4 runs (204 atoms): 20 to 26 s each on 4 vCPUs (Intel Xeon).", "PBEsol relaxation, in VASP, 4 runs (204 atoms): 491 to 1,162 s each on 32 vCPUs (AMD EPYC, Intel Xeon).", "r²SCAN single point with optical matrix elements, in VASP, 6 runs (204 atoms): 962 to 1,326 s each on 32 vCPUs (AMD EPYC).", "PBEsol single point with optical matrix elements, in VASP, 6 runs (204 atoms): 882 to 1,366 s each on 32 vCPUs (AMD EPYC).", "LDA single point with optical matrix elements, in VASP, 6 runs (204 atoms): 912 to 1,429 s each on 32 vCPUs (AMD EPYC, Intel Xeon)."]}